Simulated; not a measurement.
{"material": "GaN with Sc on 8.33% of the cation sites, as a (0001) film at +1% biaxial strain", "series": ["GaN with 4 Sc on cation sites, in a cell of 48 formula units, as a film: the strain changes", "GaN with 4 X on cation sites, in a cell of 48 formula units, as a film at +1% strain: the element X changes", "GaN with n Sc on cation sites, in a cell of 48 formula units, as a film at +1% strain: the number n changes"], "method": "Plane-wave PAW DFT in our DFT code, with static nuclei, in a neutral periodic cell of 48 formula units, Ga44Sc4N48. Structures were searched with the learned potential PET-MAD, which also proposed the steps, and relaxed on r²SCAN+rVV10's forces at the k-point (¼, ¼, ¼). Values in r²SCAN, PBEsol and LDA are each relaxed again in that functional, on its own lattice, and HSE06's are single points on the r²SCAN+rVV10 structures. Energies, gaps and charges are taken on four k-points that include Γ, after a search for lower electronic states, which also tries spin in the main method, and in the others if the gap is narrow. A gap is between the last filled and the first empty level there, a defect's included. The smooth cutoff is centred at 570 eV, or 510 eV in HSE06. The film is a bulk cell with no surfaces, whose plane is held at this strain from the same composition's stress-free wurtzite phase (positive is tensile). Its height is free. The cations are in one fixed quasi-random arrangement. Coordinations are Hoppe's effective ones, with their weighted bond lengths. The layered structure is the wurtzite's own cell, relaxed with each column's mean buckling held at zero, so it needn't be a minimum. Two cells' levels are lined up by the mean electrostatic potential at their N atoms. There is no vibrational, surface or interface energy.", "known_errors": ["The checks against measurements give mean differences, for r²SCAN+rVV10 unless another method is named. Our marks were set beforehand. A value's is in brackets, and changes between compositions or stresses have to be within 50% of their size, with 80% going the right way.", "The lattice constant a, against AlScN and GaScN films: 0.8% off on 13 values (mark 1%); the changes are 31% off; 9 of 9 go the right way. This met our marks.", "The ratio c/a, against AlScN, AlBN, GaScN and ZnMgO films: 0.9% off on 20 values (mark 1.5%); the changes are 33% off; 12 of 12 go the right way. This met our marks.", "The HSE06 gap, against AlScN, AlBN, AlYN and ZnMgO films: 12% off on 13 values (mark 10%); the changes are 39% off; 7 of 8 go the right way. This missed our marks.", "The dopant's share past which rock salt is lower than wurtzite, against where it first appears in films: 33% off on 4 values (mark 25%). This missed our marks. It's 49% against 35 to 40% in AlScN, 37% against 58% in ZnMgO, and 19% against 30% in AlCrN.", "Other dopants weren't checked, nor the effects of vacancies or strain.", "VASP's r²SCAN+rVV10 differs by 1% on 7 energies (of 339 meV per formula unit on average).", "In undoped crystals, on 33 energies (of 350 meV per formula unit on average), the differences from the RPA are 3% for r²SCAN+rVV10, 5% for r²SCAN, 9% for PBEsol, 6% for LDA and 4% for HSE06.", "A doped cell's stress-free phases are searched twice, the second time harder. So a lower form may remain.", "Another quasi-random arrangement of the dopants changed 36 energies between phases by 5% on average, and 27 meV per formula unit at most."], "energy_over_the_wurtzite_phase_meV_per_formula_unit": {"layered hexagonal (held flat)": {"r²SCAN+rVV10": 462.5, "r²SCAN": 460.5, "PBEsol": 438.9, "LDA": 458.6, "HSE06": 466.8, "methods_agree_on_the_sign": "yes"}}, "lowest_of_these": {"r²SCAN+rVV10": "wurtzite", "r²SCAN": "wurtzite", "PBEsol": "wurtzite", "LDA": "wurtzite", "HSE06": "wurtzite"}, "changes": {"from": "GaN with Sc on 8.33% of the cation sites, as a (0001) film at 0% biaxial strain", "the layered hexagonal (held flat) phase's energy over the wurtzite phase's, in meV per formula unit": {"r²SCAN+rVV10": -51.9, "r²SCAN": -47.3, "PBEsol": -49.7, "LDA": -53.6, "HSE06": -48.2, "methods_agree_on_the_sign": "yes"}, "the wurtzite phase's gap, in eV": {"r²SCAN+rVV10": -0.15, "r²SCAN": -0.15, "PBEsol": -0.14, "LDA": -0.15, "HSE06": -0.15, "methods_agree_on_the_sign": "yes"}, "the wurtzite phase's last filled and first empty levels, in eV": {"HSE06": [0.08, -0.08]}}, "phases": {"wurtzite": {"search": "PET-MAD relaxed 17 starts, of which 17 kept this phase, and r²SCAN+rVV10 refined 1.", "r²SCAN+rVV10": {"a_A": 3.237, "c_A": 5.156, "c_over_a": 1.593, "mean_u": 0.3813, "least_and_most_buckling_of_a_column_A": [0.54, 0.63], "volume_per_cation_site_A3": 23.4, "by_element": {"Ga": {"coordination": 4.0, "bond_A": 1.957, "bader_charge_e": 1.66}, "Sc": {"coordination": 4.0, "bond_A": 2.073, "bader_charge_e": 1.91}, "N": {"coordination": 4.0, "bond_A": 1.964, "bader_charge_e": -1.68}}, "mean_stress_in_the_plane_GPa": 3.9}, "r²SCAN": {"a_A": 3.245, "c_A": 5.168}, "PBEsol": {"a_A": 3.242, "c_A": 5.165}, "LDA": {"a_A": 3.212, "c_A": 5.119}, "gap_eV": {"r²SCAN+rVV10": 2.41, "r²SCAN": 2.41, "PBEsol": 1.96, "LDA": 2.19, "HSE06": 3.28}}, "layered hexagonal (held flat)": {"r²SCAN+rVV10": {"a_A": 3.237, "c_A": 4.912, "c_over_a": 1.517, "mean_u": 0.5, "least_and_most_buckling_of_a_column_A": [0.0, 0.0], "volume_per_cation_site_A3": 22.3, "by_element": {"Ga": {"coordination": 3.1, "bond_A": 1.865, "bader_charge_e": 1.7}, "Sc": {"coordination": 4.2, "bond_A": 2.056, "bader_charge_e": 1.9}, "N": {"coordination": 3.1, "bond_A": 1.875, "bader_charge_e": -1.72}}, "mean_stress_in_the_plane_GPa": -14.0}, "r²SCAN": {"a_A": 3.245, "c_A": 4.967}, "PBEsol": {"a_A": 3.242, "c_A": 4.921}, "LDA": {"a_A": 3.212, "c_A": 4.866}, "gap_eV": {"r²SCAN+rVV10": 2.28, "r²SCAN": 2.23, "PBEsol": 1.79, "LDA": 2.07, "HSE06": 3.1}, "last_filled_and_first_empty_levels'_shifts_from_the_wurtzite_phase_eV": {"HSE06": [0.47, 0.29]}}}, "r²SCAN+rVV10_structure_of_the_wurtzite_phase": {"cell_A": [[9.712, 0.0, 0.0], [0.0, 11.215, 0.0], [0.0, 0.0, 10.312]], "fractional_positions": {"Ga": "0.9998 0.0011 0.0002; 0.1660 0.2501 0.9995; 0.0007 0.1666 0.2508; 0.1620 0.4156 0.2487; 0.9967 0.9998 0.5009; 0.1629 0.2509 0.5008; 0.9999 0.1670 0.7502; 0.1649 0.4177 0.7517; 0.9993 0.5003 0.0002; 0.1656 0.7497 0.0000; 0.0016 0.6669 0.2507; 0.1627 0.9158 0.2485; 0.9962 0.4990 0.5009; 0.1623 0.7518 0.5008; 0.0001 0.6661 0.7500; 0.1649 0.9167 0.7527; 0.3328 0.0001 0.0021; 0.5002 0.2486 0.0018; 0.3314 0.1697 0.2491; 0.5030 0.4118 0.2509; 0.5036 0.2471 0.4992; 0.3322 0.1635 0.7517; 0.3327 0.5005 0.0048; 0.4974 0.7516 0.9979; 0.3308 0.6724 0.2493; 0.5010 0.9183 0.2487; 0.5034 0.7517 0.5025; 0.3305 0.6687 0.7507; 0.5003 0.9170 0.7519; 0.6676 0.0000 0.0002; 0.8338 0.2492 0.0004; 0.6680 0.1653 0.2502; 0.8348 0.4129 0.2504; 0.6709 0.9988 0.5005; 0.8335 0.2492 0.5003; 0.6682 0.1630 0.7504; 0.8365 0.4163 0.7510; 0.6675 0.4971 0.0004; 0.8368 0.7519 0.9992; 0.8362 0.9190 0.2503; 0.6729 0.5002 0.5015; 0.8341 0.7503 0.5019; 0.6698 0.6688 0.7520; 0.8348 0.9171 0.7508", "Sc": "0.3327 0.0000 0.4942; 0.5001 0.4156 0.7463; 0.3303 0.5023 0.4888; 0.6670 0.6671 0.2444", "N": "0.0003 0.0025 0.1891; 0.1652 0.2506 0.1884; 0.9989 0.1651 0.4407; 0.1533 0.4125 0.4365; 0.0001 0.0009 0.6909; 0.1669 0.2503 0.6914; 0.0000 0.1669 0.9396; 0.1665 0.4172 0.9423; 0.9981 0.5007 0.1893; 0.1648 0.7500 0.1887; 0.9987 0.6648 0.4410; 0.1545 0.9136 0.4367; 0.0001 0.4998 0.6908; 0.1646 0.7517 0.6909; 0.0003 0.6660 0.9392; 0.1659 0.9167 0.9426; 0.3315 0.0014 0.1944; 0.5003 0.2468 0.1909; 0.3319 0.1775 0.4373; 0.5116 0.4125 0.4424; 0.3317 0.9975 0.6958; 0.5004 0.2381 0.6880; 0.3328 0.1665 0.9419; 0.4983 0.4161 0.9477; 0.3334 0.5006 0.1984; 0.4908 0.7558 0.1854; 0.3329 0.6809 0.4379; 0.5116 0.9139 0.4374; 0.3243 0.5050 0.6895; 0.5004 0.7500 0.6932; 0.3320 0.6663 0.9409; 0.5000 0.9182 0.9413; 0.6683 0.9998 0.1894; 0.8347 0.2477 0.1901; 0.6692 0.1642 0.4397; 0.8339 0.4146 0.4399; 0.6683 0.9976 0.6906; 0.8331 0.2496 0.6904; 0.6671 0.1664 0.9404; 0.8343 0.4154 0.9402; 0.6683 0.4896 0.1886; 0.8438 0.7558 0.1875; 0.6680 0.6661 0.4458; 0.8341 0.9157 0.4401; 0.6773 0.5048 0.6906; 0.8354 0.7518 0.6919; 0.6673 0.6668 0.9446; 0.8339 0.9177 0.9399"}}, "run_times": ["one phase's search with PET-MAD, and its r²SCAN+rVV10 relaxations in our DFT code (96 atoms): 119 s on 4 vCPUs (AMD EPYC).", "one phase's search with PET-MAD, and its r²SCAN+rVV10 relaxations in our DFT code (96 atoms): 130 s on 8 vCPUs (AMD EPYC).", "one phase's r²SCAN+rVV10 relaxations in our DFT code as a clamped film, with starts and steps from PET-MAD (96 atoms): 124 s on 8 vCPUs (AMD EPYC).", "one route's r²SCAN+rVV10 relaxations and elastic bands in our DFT code, with starts and steps from PET-MAD (96 atoms): 1,492 s on 8 vCPUs (Intel Xeon).", "r²SCAN+rVV10 single points in our DFT code, with a search for lower electronic states and Bader charges (96 atoms): 572 s on 8 vCPUs (AMD EPYC).", "the phases, bands and saddle relaxed again in r²SCAN, in our DFT code, with steps from PET-MAD (96 atoms): 660 s on 8 vCPUs (AMD EPYC).", "r²SCAN single points in our DFT code, with a search for lower electronic states (96 atoms): 460 s on 8 vCPUs (Intel Xeon).", "the phases, bands and saddle relaxed again in PBEsol, in our DFT code, with steps from PET-MAD (96 atoms): 352 s on 8 vCPUs (AMD EPYC).", "PBEsol single points in our DFT code, with a search for lower electronic states (96 atoms): 81 s on 8 vCPUs (AMD EPYC).", "the phases, bands and saddle relaxed again in LDA, in our DFT code, with steps from PET-MAD (96 atoms): 434 s on 8 vCPUs (AMD EPYC).", "LDA single points in our DFT code, with a search for lower electronic states (96 atoms): 92 s on 8 vCPUs (Intel Xeon).", "HSE06 single points in our DFT code, with a search for lower electronic states (96 atoms): 1,290 s on 16 vCPUs (AMD EPYC)."]}